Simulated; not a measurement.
{"formula": "SrCaSn6", "space_group": "R-3m", "property": "electric field gradients and quadrupole couplings", "method": {"name": "r²SCAN", "program": "dft", "known_error": "In our tests on 74 crystals, 83 quadrupole couplings of various elements lay typically 10% from the measured ones, and within 25% four times in five, though small ones can be far off."}, "notes": ["The gradients are for atoms at rest. Vzz is the tensor's principal value of largest size. A coupling is the size of eQVzz/h, for the isotope's tabulated quadrupole moment Q (Stone, IAEA, INDC(NDS)-0833, 2021). A site's number counts its element's sites in the structure's order.", "Spin–orbit coupling is left out, which can move the gradients at and beside Sn. In our tests it moved some heavy elements' by next to nothing, and Bi's in Bi₂Se₃ by over half.", "The remaining notes are on the crystal's structure and ground state.", "r²SCAN puts grey tin, the reference for Sn, about 0.1 eV per atom too far below white tin, the metal (against the real difference in Mehl et al., arXiv:2010.07168). So a metal's formation energy can be about 0.1 eV too high for each Sn atom, as our fit to measured intermetallics also finds, with a wide scatter. That changes its energy above the hull only where elemental Sn is a competing phase."], "caution": "Some of these results are doubtful; see the notes after them.", "structure": {"cell": {"a": 6.802, "c": 34.374}, "sites": [["Sr", "6c", 0, 0, 0.2009], ["Ca", "6c", 0, 0, 0.3617], ["Sn", "18h", 0.1494, 0.8506, 0.954], ["Sn", "18h", 0.1547, 0.8453, 0.5489]], "relaxed_in": "r²SCAN", "starting_structure": "a calculated one, made by putting other elements into a structure from the Materials Project or the Crystallography Open Database and relaxing it with the learned potential PET-OMat"}, "values": {"sites": {"Sr": {"Vzz_1e21_V_per_m2": 2.24, "asymmetry": 0.0, "isotope": "87Sr", "quadrupole_coupling_size_MHz": 16.5, "highest_NQR_line_MHz": 2.75}, "Ca": {"Vzz_1e21_V_per_m2": -0.23, "asymmetry": 0.0, "Vzz_axis": "along c", "isotope": "43Ca", "quadrupole_coupling_size_MHz": 0.231, "highest_NQR_line_MHz": 0.05}, "Sn1": {"Vzz_1e21_V_per_m2": -2.62, "asymmetry": 0.82}, "Sn2": {"Vzz_1e21_V_per_m2": 12.9, "asymmetry": 0.4}}}, "ground_state": {"method": "r²SCAN", "program": "dft", "energy_above_hull_meV_per_atom": 73, "magnetic_order": "none"}, "notes_on_the_results": {"notes": ["At Ca, a coarser mesh of k-points changes the gradient by 13%.", "At Sr, Sn1 and Sn2, a coarser mesh of k-points may change the gradient by up to a quarter, or by 0.04 × 10²¹ V/m² where it is small.", "Where the asymmetry is near 1, Vzz's sign and axis say little."]}, "run_times": {"this_property": ["r²SCAN single point with electric field gradients, 2 runs (16 atoms): 16 s (242 k-points) and 27 s (500 k-points) on 16 vCPUs (Intel Xeon)."]}}